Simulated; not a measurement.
{"formula": "Sc2FeRh5B2", "space_group": "P4/mbm", "property": "plasma frequency and Fermi velocity", "method": {"name": "r²SCAN", "program": "The DFT code and BoltzTraP2 26.3.1", "known_error": "In our tests on 28 metals, its plasma frequencies missed the measured ones by 13% in the median and were mostly too high, most of all in the magnets Fe and FeSn, at 1.7 and 2.6 times the measured."}, "notes": ["BoltzTraP2 interpolated the bands from 220 irreducible k-points. The sums over the Fermi surface are at 300 K, without spin–orbit coupling. The plasma frequency is Drude's, unscreened. All electrons are taken to have one mean free path λ, which isn't calculated. Correlations that make electrons heavier are left out.", "These are the figures of the magnetic order that is given, and can change much with that order.", "The remaining notes are on the crystal's structure and ground state.", "r²SCAN can give a metal moments that are too large, or that the real one lacks, and can choose the wrong order."], "structure": {"cell": {"a": 9.262, "c": 3.053}, "sites": [["Sc", "4g", 0.1749, 0.6749, 0], ["Fe", "2a", 0, 0, 0], ["Rh", "2c", 0, 0.5, 0.5], ["Rh", "8j", 0.0706, 0.2156, 0.5], ["B", "4g", 0.3756, 0.8756, 0]], "relaxed_in": "r²SCAN", "starting_structure": "a measured one from the Crystallography Open Database"}, "values": {"plasma_frequency_eV": 2.52, "rms_fermi_velocity_1e5_m_per_s": 3.34, "resistivity_times_mean_free_path_1e-16_ohm_m2": 30.6, "lowest_plasma_frequency_eV": 1.74, "highest_plasma_frequency_eV": 3.6, "resistivity_times_mean_free_path_along_best_axis_1e-16_ohm_m2": 16.0, "resistivity_times_mean_free_path_along_worst_axis_1e-16_ohm_m2": 56.0, "spin_polarisation_of_current_percent": 44}, "ground_state": {"method": "r²SCAN", "program": "dft", "energy_above_hull_meV_per_atom": 0, "magnetic_order": "ferromagnetic"}, "notes_on_the_results": {"notes": ["The plasma frequency is 1.74 eV in the ab plane and 3.60 along c, with a root mean square of 2.52.", "The resistivity times λ is 56.0 × 10⁻¹⁶ Ω m² in the ab plane and 16.0 along c, with a harmonic mean of 30.6.", "The mean plasma frequency is 2.14 eV for the majority spin and 1.33 eV for the minority spin, which add in squares. In these sums the two spins have 0.16 and 0.12 states per eV and atom, with root-mean-square velocities of 3.79 and 2.66 × 10⁵ m/s. With one relaxation time, the current's spin polarisation is 44%, in favour of the majority spin."]}, "run_times": {"this_property": ["r²SCAN single point with band energies, 7 runs (20 atoms, 320 k-points, spin-polarised): from 29 s (bands at 45 k-points) to 57 s (bands at 220 k-points) on 16 vCPUs (AMD EPYC), summing to 5.2 min.", "BoltzTraP2, band interpolation and Boltzmann transport, 3 runs (20 atoms): from 6 s (22 bands, 96 irreducible k-points) to 8 s (21 bands, 45 irreducible k-points) on 4 vCPUs (Intel Xeon), summing to 20 s.", "Together these used 85 vCPU-minutes."]}}